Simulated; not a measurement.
{"formula": "Ba2YFe3O8", "space_group": "P4/mmm", "property": "magnetic ground state among collinear orders", "method": {"name": "r²SCAN+U (U = 2.5 eV on Fe)", "program": "dft", "known_error": "On oxides and halides with a U in our tests, it told rightly whether a magnet has a net moment or is an antiferromagnet in 158 of 184, missed measured ordered moments by 0.3 μB on average, and gave an order to 10 of 11 that really have none."}, "notes": ["The moments are spins alone, and a site's is that within a sphere whose radius is about 0.4 of its atom's shortest bond.", "A label such as Fe1 counts that element's sites, in the structure's order.", "In our tests on oxides, the gap in r²SCAN with a U missed measured ones by 0.5 eV on average, and was about as often too wide as too narrow."], "caution": "Some of these results are doubtful; see the notes after them.", "structure": {"cell": {"a": 3.924, "c": 11.836}, "sites": [["Ba", "2g", 0, 0, 0.3375], ["Y", "1a", 0, 0, 0], ["Fe", "1d", 0.5, 0.5, 0.5], ["Fe", "2h", 0.5, 0.5, 0.1599], ["O", "2e", 0, 0.5, 0.5], ["O", "2h", 0.5, 0.5, 0.3155], ["O", "4i", 0, 0.5, 0.1173]], "relaxed_in": "r²SCAN+U (U = 2.5 eV on Fe)", "starting_structure": "a calculated one from the Materials Project"}, "values": {"magnetic_order": "antiferromagnetic", "kind_of_order_is_decided_in_this_method": true, "net_moment_μB_per_formula_unit": 0.0, "site_moments_μB": {"Fe1": [3.85, -3.85], "Fe2": [3.69, -3.69], "O2": [0.17, -0.17]}, "list_of_orders": [{"order": "the ground state's order (spins opposed in all of the Fe2–Fe2 pairs at 3.81 Å, all of the Fe1–Fe1 pairs at 3.93 Å, all of the Fe2–Fe2 pairs at 3.93 Å and all of the Fe1–Fe2 pairs at 4.05 Å)", "energy_meV_per_magnetic_atom": -246}, {"order": "spins opposed in none of the Fe2–Fe2 pairs at 3.81 Å, all of the Fe1–Fe1 pairs at 3.93 Å, all of the Fe2–Fe2 pairs at 3.93 Å and all of the Fe1–Fe2 pairs at 4.05 Å", "energy_meV_per_magnetic_atom": -239}, {"order": "spins opposed in all of the Fe2–Fe2 pairs at 3.81 Å, all of the Fe1–Fe1 pairs at 3.93 Å, all of the Fe2–Fe2 pairs at 3.93 Å and none of the Fe1–Fe2 pairs at 4.05 Å", "energy_meV_per_magnetic_atom": -183}, {"order": "parallel spins", "energy_meV_per_magnetic_atom": 0}]}, "ground_state": {"method": "r²SCAN+U", "program": "dft", "energy_above_hull_meV_per_atom": 1}, "notes_on_the_results": {"notes": ["By their coarse meshes of k-points, the list's energies can be several meV off.", "Spins are opposed in all of the Fe2–Fe2 pairs at 3.78 Å and in all of the Fe1–Fe1 pairs at 3.92 Å. The pairs that O bridges at over 140° are Fe–O–Fe at 3.92 Å (151 to 180°) and 4.03 Å (180°), all opposed.", "This is the lowest state found from 14 collinear starts. The list's distances and energies, per Fe, are from rougher runs with fewer k-points, on the structure relaxed from parallel spins. With the two compared states relaxed and with the full k-points, this state lies 252 meV per Fe below parallel spins. The list leaves out further states, from −176 up. In the list, the state at 0 is a metal."]}}